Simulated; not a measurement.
{"series": "Si(CH3)3(OCH(CH2N(CH3)2)(CH3))*, on the clean faces of conductors", "what_changes": "the face", "about": "These values are gathered from the members' own records, and the series may have further members that aren't given here. A pair of members is compared in the methods that have both. The methods disagree on it if two put it in opposite orders, each by more than any stated margin, and it's otherwise too close to tell if one is within that margin. Signs are counted likewise. A percentage is null where the mean size is within the margin. Agreement between methods doesn't show that they're right.", "quantities": [{"quantity": "the energy of Si(CH3)3(OCH(CH2N(CH3)2)(CH3))(g) → Si(CH3)3(OCH(CH2N(CH3)2)(CH3))*, in eV", "methods_and_checks": ["Plane-wave PAW DFT. rev-vdW-DF2 made the structures and vibrations, from starts that learned potentials proposed, and r²SCAN+rVV10, optB88-vdW and RPBE are single points on those structures. optB88-vdW is close kin to rev-vdW-DF2, so their agreement shows little, and RPBE has no dispersion, so it binds large fragments too weakly. A star marks what is adsorbed. Each fragment is alone in its cell on a clean face, where a film that grows is crowded and rough. Energies are electronic, with no zero-point energy unless they say so. Against 9 binding energies of H, O and small molecules on Ru, Rh and Ir, derived from measurements, the mean absolute error was 0.33 eV (29% of the mean size) in rev-vdW-DF2, 0.49 (43%) in r²SCAN+rVV10, 0.33 (29%) in optB88-vdW and 0.29 (25%) in RPBE. In rev-vdW-DF2, all of them were too strong. RPBE's error is mostly that of NH₃ and two alkanes, which it binds too weakly or not at all. In rev-vdW-DF2, 7 differences between them of over 0.2 eV (0.61 on average) were 25% off, and 100% had the right sign. So rev-vdW-DF2 missed our pass mark (0.2 eV and 25%, with differences under 50% off and 85% right in sign). Trends between faces are barely tested. No measured case had a halogen, a precursor or a large ligand, or was on Mo or a compound."], "members": [{"member": "Cu(111)", "rev-vdW-DF2": -0.94, "r²SCAN+rVV10": -1.25, "optB88-vdW": -1.15, "RPBE": 0.59}, {"member": "Ni(111)", "rev-vdW-DF2": -1.45, "r²SCAN+rVV10": -1.76, "optB88-vdW": -1.66, "RPBE": 0.46}], "agreement": {"margin": 0.05, "all methods but RPBE": {"on_each_member's_sign": {"agree": 2, "disagree": 0}, "on_each_pair's_order": {"agree": 1, "disagree": 0}}, "all methods": {"on_each_member's_sign": {"agree": 0, "disagree": 2}, "on_each_pair's_order": {"agree": 1, "disagree": 0}}, "r²SCAN+rVV10 against rev-vdW-DF2": {"on_each_member's_sign": {"agree": 2, "disagree": 0}, "on_each_pair's_order": {"agree": 1, "disagree": 0}, "mean_difference": -0.31, "mean_absolute_difference_as_percent_of_the_mean_size": 25.9, "mean_absolute_difference_in_changes_between_members_as_percent_of_their_mean_size": 0.0}, "optB88-vdW against rev-vdW-DF2": {"on_each_member's_sign": {"agree": 2, "disagree": 0}, "on_each_pair's_order": {"agree": 1, "disagree": 0}, "mean_difference": -0.21, "mean_absolute_difference_as_percent_of_the_mean_size": 17.6, "mean_absolute_difference_in_changes_between_members_as_percent_of_their_mean_size": 0.0}, "RPBE against rev-vdW-DF2": {"on_each_member's_sign": {"agree": 0, "disagree": 2}, "on_each_pair's_order": {"agree": 1, "disagree": 0}, "mean_difference": 1.72, "mean_absolute_difference_as_percent_of_the_mean_size": 143.9, "mean_absolute_difference_in_changes_between_members_as_percent_of_their_mean_size": 74.5}}}]}